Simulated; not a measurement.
{"formula": "AuIn2", "space_group": "C2/m", "property": "Mössbauer parameters", "of": {"nucleus": "197Au"}, "method": {"name": "r²SCAN", "program": "dft", "known_error": "Those of linear gold(I) were 11 to 38% too small, and those of square-planar gold(III) up to 1.9 mm/s off, most of all where the measured one is near zero."}, "notes": ["Spin–orbit coupling is left out, which can move the gradients at and beside Au and In. In our tests it moved some heavy elements' by next to nothing, and Bi's in Bi₂Se₃ by over half.", "The line was fitted to shifts from −1.47 to +2.45 mm/s, so one outside that range may be further off."], "values": {"sites": {"Au": {"isomer_shift_mm_per_s": null, "quadrupole_splitting_mm_per_s": -1.08, "Vzz_1e21_V_per_m2": -9.45, "asymmetry": 0.68, "Vzz_axis": "at 48° to its shortest bond (to In)"}}}, "structure": {"cell": {"a": 9.816, "b": 4.121, "c": 8.02, "beta": 121.69}, "sites": [["Au", "4i", 0.1518, 0, 0.1874], ["In", "4i", 0.163, 0, 0.5576], ["In", "4i", 0.4091, 0, 0.1188]], "relaxed_in": "r²SCAN", "starting_structure": "a calculated one from the Alexandria database"}, "ground_state": {"method": "r²SCAN", "program": "dft", "energy_above_hull_meV_per_atom": 87, "magnetic_order": "none"}, "notes_on_the_results": {"notes": ["The parameters are for atoms at rest. Velocities are for the γ ray of 77.3 keV. The splitting has the sign of eQVzz, for the ground level's tabulated quadrupole moment Q of +547 mb (Stone, IAEA, INDC(NDS)-0833, 2021).", "At Au the isomer shift comes out as +3.05 mm/s.", "By Löwdin's projections in the DFT code, Au's d orbitals hold 9.61 electrons, and dxy + dx²−y² − (dxz + dyz)/2 − dz² is 0.00, with z along the axis of Vzz. These counts move charge from anions to cations, so they compare only between sites with like neighbours, and to about 0.03 electron. A positive imbalance makes Vzz more positive, but uneven p orbitals, which aren't counted, often outweigh it.", "The isomer shift is against a source in Pt, from the density at the nucleus by a straight line that is fitted to the measured shifts of 12 sites. It misses those by nearly a fifth of their range, so the shift isn't given as a value.", "The remaining notes are on the crystal's structure and ground state.", "The crystal lies 87 meV per atom above another structure of this formula, a measured one (COD 9009001) in space group Fm-3m."]}, "run_times": {"this_property": ["r²SCAN single point with electric field gradients (6 atoms, 3,200 k-points): 21 s on 16 vCPUs (Intel Xeon).", "r²SCAN single point with electric field gradients on a coarser k-mesh as a check (6 atoms, 1,536 k-points): 49 s on 4 vCPUs (Intel Xeon).", "r²SCAN single point (6 atoms, 720 k-points): 84 s on 4 vCPUs (Intel Xeon).", "Together these used 14 vCPU-minutes."]}}